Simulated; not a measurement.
{"title": "Selective deposition: binding and first reactions of HfCl₄ [hafnium tetrachloride] on amorphous MoO₃ with 4.1 OH per nm² (a model of molybdenum's native oxide)", "notation": "A star marks what is bound to the surface.", "series": [{"series": "Selective deposition: HfCl₄ [hafnium tetrachloride] on each surface", "what_changes": "the surface"}, {"series": "Selective deposition: each precursor on amorphous MoO₃ with 4.1 OH per nm² (a model of molybdenum's native oxide)", "what_changes": "the precursor"}], "method": {"slab": "The slab is a free film of fixed area, which a learned potential quenched from the melt, gave three split water molecules on top, and annealed. r²SCAN+rVV10 then relaxed it, and found no lower form in three anneals of 2 ps from 600 K. Its lower part is held, and its back is bare. For this record DFT relaxed all but the 43 held atoms of the slab's 105 (Mo₂₄H₆O₇₅), in a periodic cell of 13.00 by 13.00 Å at 120° (1.46 nm²) that is 30 Å high.", "dft": "Plane-wave PAW DFT, with a cutoff of 540 eV (around which the plane waves fade out), the Γ point alone, Gaussian smearing of 0.01 eV and a dipole correction. Each gas is one molecule in a box, at the same cutoff. Structures were converged on r²SCAN+rVV10's own forces, to 0.03 eV/Å unless a doubt says otherwise, by our optimiser, in which a learned potential only chooses the next point. Each energy is then a single point with a search for lower electronic states, magnetic ones included. The values in HSE06-D3(BJ), optB88-vdW, rev-vdW-DF2 and ωB97M-V are such single points on r²SCAN+rVV10's structures, and not those methods' own minima or saddles.", "search_for_poses": "Poses of the whole molecule were proposed by the learned potential PET-MAD-S 1.6.0 and another learned potential, from 208 starts and by brief heating. DFT relaxed 7 of the lowest. The bound state is the lowest that stayed whole, of those and of the reactions' own starts, and a lower one may exist.", "search_for_reactions": "The sorts of reaction were chosen by rule, from the molecule's groups and the face's sites. Each was searched with the potential PET-MAD (PET-MAD-S 1.6, learned from r²SCAN without spin), with D3(BJ) added, from many docked starts at a few sites of each kind and from the lowest poses, by climbing from half-made bonds and by driving them. A second search with a learned potential proposed further paths. DFT followed the likeliest paths of the likeliest sorts, going by their tops and by how firmly their products are held. A product is its own path's, where one was joined, and a lower one may lie at another site. A saddle has a negative curvature in DFT, and was followed down on both sides. No barrier was searched for between the gas, the bound state and a path's own start. A lower path, or another reaction altogether, may exist.", "warnings": "The optimiser's points go through the program's interface for dynamics, which can warn of a trajectory's energy whenever the search jumps to an unrelated structure. A real change of electronic state at a given structure shows against its single point, and is then listed as a doubt.", "states": "All of these are r²SCAN+rVV10's, unless a key names another method. An atom's number is its place in the cell, and a bonded neighbour is any atom within about 1.3 times the sum of the covalent radii, which at a saddle can be a mere contact. Energies count from the surface before the step, with any arriving gas far away. An imaginary wavenumber is from DFT's curvature along a direction that the optimiser's model gave, so its size is a lower limit. A slab's gap and edges are those of the whole thin slab at its k-points, surface states and underside included, so they aren't the material's own. Where a molecule has no bound empty level, its LUMO is a state of its box. The dipole is the whole cell's, and is positive where its positive end is on top. Lists of vibrations hold the other atoms still, and so can give a smaller imaginary one. Positions are those of the molecule and the atoms that hold it, with the vacuum along +z."}, "known_errors": ["This method's transition states missed our check against measurements: r²SCAN+rVV10 put 18 of 19, mostly of small molecules on silicon and metals, lower against the gas than experiments do, and was off by 0.38 eV on average (76% of their mean size, or 3.7 decades in a rate at 250 °C), and rev-vdW-DF2 by 0.30 eV (59%). A second check judged r²SCAN+rVV10's mean errors by pass marks that we fixed beforehand. Its measurements are mostly of small molecules, and its desorptions mostly of weakly bound ones, near 200 K. The 55 free-energy barriers to desorption from metals were 22% off, mostly too high, which passes, but is no better than guessing one value for all (rev-vdW-DF2 was 30% off, mostly too low, and misses). Without Au and Ag r²SCAN+rVV10's error is 32%, which would miss. The 31 on bare oxides and graphite were 18% off, which passes (rev-vdW-DF2 was 29% off, and misses). The 20 prefactors of desorption were 1.5 decades off, mostly too high, which only just passes, but is no better than guessing one value for all. The 16 free-energy barriers to a first reaction on metals were 26% off, mostly too low, which misses (rev-vdW-DF2 was 26% off, mostly too low, and misses). The 14 free-energy barriers to a layer's decomposition on metals were 51% off, mostly too high, which misses, and is no better than guessing one value for all (rev-vdW-DF2 was 50% off, and misses). The worst was four times too high, in a perfect layer that left its fragments no free site, and 3 more layers gave no value. The 10 chances that a precursor reacts at a collision were 4.2 decades off, too high in 8, which misses, and is no better than guessing one value for all (rev-vdW-DF2 was 4.0 decades off, too high in 8, and misses). About half of those references are our estimates from the dose that saturates a face, whereas the calculation is for its best site. The 12 chances that H₂ or CH₄ reacts at a collision with a metal were 1.6 decades off, too high in 12, which passes (rev-vdW-DF2 was 1.0 decades off, too high in 10, and passes). The 43 full layers' densities were 27% off, which misses. On metals the outcome was right for 42 of 43 molecules that react on heating, and 18 of 27 that leave whole, which misses. Another 5 of its slowest cases hadn't ended. No rate was checked for a precursor of Mo, Ru or Hf, on a native oxide, or for any precursor on a layer.", "In r²SCAN+rVV10, 39 bound states moved by 0.02 eV on average (1% of the binding), and by 0.2 eV at most. The tops of 34 fastest reactions moved by 0.11 eV (11% of the barrier): four were lower by 0.1 to 0.5 eV, and three were higher, the worst by 0.8 and 1.2 eV. Once a slower reaction's top fell by 0.5 eV, which made it the fastest. Both searches share their potentials and their rules for sites, so they can miss the same path.", "Outside the rates, energies are electronic ones, extrapolated to no smearing, with no zero-point, thermal or entropy terms and no spin–orbit coupling. They hold for this slab and coverage, and the slab's size wasn't varied for this case.", "The face is one ideal slab, without steps, defects or impurities other than any that its description names, and it carries one such molecule in each cell.", "These are calculated steps on ideal slabs, and no forecast of whether or where a film grows, even where the methods agree. A rule that we built on such steps called 22 of 50 published cases of selective deposition rightly (44%), where always saying “no selectivity” gets 25."], "doubts": ["This is one patch of 1.5 nm² of one glass, whose sites differ from each other and from other patches'. It has a hollow about 5 Å deep. All of its Mo is Mo(VI), where a real native oxide has lower oxides and the metal beneath it, which can take or give electrons.", "Some of these results are doubtful; see the notes after them."], "binding": {"value": {"quantity": "adsorption energy, which is negative where it binds. With its sign turned it's the barrier to desorption, if none lies in the way of adsorption", "eV": {"r²SCAN+rVV10": -1.42, "HSE06-D3(BJ)": -1.11, "optB88-vdW": -1.31, "rev-vdW-DF2": -1.02, "ωB97M-V": -1.25}, "agreement": "The slab's 5 methods with dispersion agree on the sign, and span 0.40 eV, or 28% of r²SCAN+rVV10's value."}, "held_by": "2 bonds between its Hf and the face's O, 1 bond between its Cl and the face's Mo and 2 hydrogen bonds between its Cl and the face's H", "shortest_distances_Å": {"its Hf to the face's O": 2.16, "its Cl to the face's Mo": 2.8, "its Cl to the face's H": 2.08}, "its_most_stretched_bond": "Hf–Cl, by 14%", "states": {"the surface alone": {"bonded_neighbours_Å": {"O7": "Mo57 1.78, Mo73 2.06", "O38": "Mo73 1.67"}, "bader_charges_e": {"O7": -1.03, "O38": -0.72}, "gap_eV": {"r²SCAN+rVV10": 2.29, "HSE06-D3(BJ)": 3.31}, "band_edges_from_the_vacuum_eV": {"r²SCAN+rVV10": {"highest_filled": -8.36, "lowest_empty": -6.07}, "HSE06-D3(BJ)": {"highest_filled": -9.15, "lowest_empty": -5.84}}, "dipole_e_Å": 0.27}, "the free molecule": {"bonded_neighbours_Å": {"Hf106": "Cl110 2.30, Cl107 2.30, Cl109 2.30, Cl108 2.30"}, "bader_charges_e": {"Hf106": 2.39}, "homo_lumo_gap_eV": {"r²SCAN+rVV10": 5.88, "HSE06-D3(BJ)": 6.82}}, "the bound molecule": {"bonded_neighbours_Å": {"O7": "Mo57 1.76, Hf106 2.16", "O38": "Mo73 1.73, Hf106 2.16", "Hf106": "O38 2.16, O7 2.16, Cl107 2.33, Cl109 2.34, Cl108 2.40, Cl110 2.61"}, "bader_charges_e": {"O7": -1.02, "O38": -0.96, "Hf106": 2.56, "sum over the atoms from the gas": 0.04}, "gap_eV": {"r²SCAN+rVV10": 1.49, "HSE06-D3(BJ)": 2.29}, "dipole_e_Å": -0.5}}, "vibrations": {"method": "r²SCAN+rVV10, harmonic, with imaginary wavenumbers written as negative", "moving_atoms": "H2Cl4HfO4", "zero_point_energy_less_the_reactants_eV": 0.01, "wavenumbers_per_cm": [3191, 3171, 953, 908, 873, 811, 761, 736, 703, 601, 363, 359, 350, 332, 315, 306, 292, 267, 241, 215, 205, 190, 170, 160, 135, 121, 111, 92, 86, 71, 65, 46, 37]}, "positions_Å": "O7 -5.85 10.93 16.94; O38 -8.64 10.21 16.63; Mo57 -4.19 11.21 16.41; Mo69 -6.03 8.47 14.14; Mo73 -9.00 10.64 14.99; Hf106 -7.28 10.06 18.31; Cl107 -7.87 12.21 18.98; Cl108 -5.42 9.51 19.73; Cl109 -8.89 8.78 19.42; Cl110 -6.62 8.00 16.83"}, "notes_on_the_binding": ["HSE06-D3(BJ)'s values are less sure, since the program warned of the surface alone and the bound molecule (dispersion reference change)."], "reactions": [{"sort": "exchange of its Cl with the face's O–H", "equation": "O–H* + HfCl₄ → O–HfCl₃* + HCl", "reacting_bonds": {"where_the_path's_search_began": "at an O atom bonded to one Mo, with the proton of a neighbour, an OH bonded to one Mo", "bonds_to_form": ["H105–Cl107", "Hf106–O3"], "bonds_to_break": ["O8–H105"], "bonds_free_to_break_or_stay": ["Hf106–Cl107"]}, "outcome": "One saddle was found on the path.", "values": [{"quantity": "barrier, from the bound molecule to the highest saddle", "eV": {"r²SCAN+rVV10": 0.74, "HSE06-D3(BJ)": 0.59, "optB88-vdW": 0.65, "rev-vdW-DF2": 0.53, "ωB97M-V": 0.81}, "agreement": "The slab's 5 methods with dispersion span 0.28 eV, or 38% of r²SCAN+rVV10's value."}, {"quantity": "energy of the highest saddle, from the reactants apart", "eV": {"r²SCAN+rVV10": -0.68, "HSE06-D3(BJ)": -0.51, "optB88-vdW": -0.66, "rev-vdW-DF2": -0.49, "ωB97M-V": -0.44}, "agreement": "The slab's 5 methods with dispersion agree on the sign, and span 0.24 eV, or 35% of r²SCAN+rVV10's value."}, {"quantity": "reaction energy with all the products on the surface, from the reactants apart", "eV": {"r²SCAN+rVV10": -0.78, "HSE06-D3(BJ)": -0.64, "optB88-vdW": -0.8, "rev-vdW-DF2": -0.61, "ωB97M-V": -0.65}, "agreement": "The slab's 5 methods with dispersion agree on the sign, and span 0.19 eV, or 24% of r²SCAN+rVV10's value."}, {"quantity": "reaction energy with the by-product in the gas, from the reactants apart", "eV": {"r²SCAN+rVV10": -0.17, "HSE06-D3(BJ)": -0.09, "optB88-vdW": -0.2, "rev-vdW-DF2": -0.1, "ωB97M-V": -0.11}, "agreement": "The slab's 5 methods with dispersion agree on the sign, and span 0.11 eV, or 65% of r²SCAN+rVV10's value."}, {"quantity": "desorption energy of the by-product, which includes the surface's relaxation afterwards, with no barrier searched for", "eV": {"r²SCAN+rVV10": 0.61, "HSE06-D3(BJ)": 0.55, "optB88-vdW": 0.6, "rev-vdW-DF2": 0.5, "ωB97M-V": 0.54}, "agreement": "The slab's 5 methods with dispersion agree on the sign, and span 0.11 eV, or 18% of r²SCAN+rVV10's value."}], "notes": ["HSE06-D3(BJ)'s values are less sure, since the program warned of the surface before the step, the path's start, the saddle, the path's end and the surface after the step (dispersion reference change)."], "states": [{"state": "the path's start", "is": "a minimum", "energy_eV": -0.85, "lengths_Å": {"H105–Cl107": 1.97, "Hf106–O3": 2.31, "O8–H105": 1.01, "Hf106–Cl107": 2.45}, "bonded_neighbours_Å": {"O3": "Mo13 1.72, Hf106 2.31", "O8": "H105 1.01, Mo13 1.82", "H105": "O8 1.01", "Hf106": "O14 2.29, O3 2.31, Cl110 2.31, Cl108 2.32, Cl109 2.43, Cl107 2.45", "Cl107": "Hf106 2.45"}, "bader_charges_e": {"O3": -0.93, "O8": -1.05, "H105": 0.63, "Hf106": 2.52, "Cl107": -0.62, "sum over the atoms from the gas": 0.07}, "gap_eV": {"r²SCAN+rVV10": 1.56, "HSE06-D3(BJ)": 2.33}, "dipole_e_Å": -0.29, "other_bonds_since_the_reactants": "O14–Hf106 formed"}, {"state": "the saddle", "is": "a saddle", "energy_eV": -0.68, "lengths_Å": {"H105–Cl107": 1.42, "Hf106–O3": 2.15, "O8–H105": 1.4, "Hf106–Cl107": 2.66}, "angles_deg": {"O8–H105–Cl107": 168, "Hf106–Cl107–H105": 97, "Cl107–Hf106–O3": 81}, "imaginary_wavenumber_per_cm": 205, "bonded_neighbours_Å": {"O3": "Mo13 1.77, Hf106 2.15", "O8": "Mo13 1.73", "H105": "Cl107 1.42", "Hf106": "O3 2.15, O14 2.23, Cl110 2.32, Cl108 2.34, Cl109 2.38, Cl107 2.66", "Cl107": "H105 1.42, Hf106 2.66"}, "bader_charges_e": {"O3": -1.03, "O8": -0.89, "H105": 0.48, "Hf106": 2.54, "Cl107": -0.47}, "gap_eV": {"r²SCAN+rVV10": 1.77, "HSE06-D3(BJ)": 2.57}, "dipole_e_Å": -0.12, "other_bonds_since_the_reactants": "O14–Hf106 formed"}, {"state": "the path's end", "is": "a minimum", "energy_eV": -0.78, "lengths_Å": {"H105–Cl107": 1.33, "Hf106–O3": 2.06, "O8–H105": 2.59, "Hf106–Cl107": 2.8}, "bonded_neighbours_Å": {"O3": "Mo13 1.80, Hf106 2.06", "O8": "Mo13 1.68", "H105": "Cl107 1.33", "Hf106": "O3 2.06, O14 2.24, Cl110 2.32, Cl108 2.36, Cl109 2.37, Cl107 2.80", "Cl107": "H105 1.33, Hf106 2.80"}, "bader_charges_e": {"O3": -1.09, "O8": -0.79, "H105": 0.43, "Hf106": 2.55, "Cl107": -0.4}, "gap_eV": {"r²SCAN+rVV10": 1.74, "HSE06-D3(BJ)": 2.54}, "dipole_e_Å": -0.1, "other_bonds_since_the_reactants": "O14–Hf106 formed"}, {"state": "the surface after the step", "is": "a minimum", "lengths_Å": {"Hf106–O3": 1.98}, "bonded_neighbours_Å": {"O3": "Mo13 1.84, Hf106 1.98", "O8": "Mo13 1.67", "Hf106": "O3 1.98, O14 2.25, Cl108 2.32, Cl110 2.32, Cl109 2.38"}, "bader_charges_e": {"O3": -1.12, "O8": -0.76, "Hf106": 2.53}, "gap_eV": {"r²SCAN+rVV10": 2.01, "HSE06-D3(BJ)": 2.82}, "band_edges_from_the_vacuum_eV": {"r²SCAN+rVV10": {"highest_filled": -8.34, "lowest_empty": -6.33}, "HSE06-D3(BJ)": {"highest_filled": -8.96, "lowest_empty": -6.13}}, "dipole_e_Å": 0.08, "other_bonds_since_the_reactants": "O14–Hf106 formed"}, {"state": "the leaving gas", "is": "a molecule of HCl", "lengths_Å": {"H105–Cl107": 1.28}, "bonded_neighbours_Å": {"H105": "Cl107 1.28", "Cl107": "H105 1.28"}, "bader_charges_e": {"H105": 0.29, "Cl107": -0.29}, "homo_lumo_gap_eV": {"r²SCAN+rVV10": 7.77, "HSE06-D3(BJ)": 8.29}}], "vibrations_at_its_top": {"method": "r²SCAN+rVV10, harmonic, with imaginary wavenumbers written as negative", "moving_atoms": "HCl4HfO3", "zero_point_energy_less_the_reactants_eV": -0.1, "wavenumbers_per_cm": [1360, 938, 887, 846, 775, 668, 376, 366, 356, 327, 318, 292, 289, 275, 238, 167, 147, 122, 118, 104, 93, 91, 66, 51, 43, 26, -194]}, "positions_Å": {"the saddle": "O3 10.50 5.52 18.21; O8 11.25 5.16 15.63; Mo13 9.95 4.76 16.71; O14 11.44 8.01 17.18; H105 12.44 5.44 16.30; Hf106 11.91 6.90 19.06; Cl107 13.47 5.80 17.21; Cl108 13.64 8.45 19.36; Cl109 10.12 8.14 20.02; Cl110 12.44 5.38 20.72", "the surface after the step": "O3 10.49 5.56 18.28; O8 10.99 5.08 15.54; Mo13 9.90 4.72 16.76; O14 11.43 7.95 17.22; Hf106 11.69 6.86 19.17; Cl108 13.93 6.78 18.60; Cl109 10.73 8.87 20.01; Cl110 11.76 5.74 21.21"}}, {"sort": "scission of its Hf–Cl bond", "equation": "HfCl₄ → HfCl₃* + Cl*", "outcome": "DFT joined no sound path from the reactants to the product. Nor did it find a saddle near the proposed top.", "doubts": ["Some of these results are doubtful; see the notes after them."], "values": [{"quantity": "barrier, from the bound molecule to the constrained top", "eV": {"r²SCAN+rVV10": 0.71, "HSE06-D3(BJ)": 0.59, "optB88-vdW": 0.63, "rev-vdW-DF2": 0.48, "ωB97M-V": 0.79}, "agreement": "The slab's 5 methods with dispersion span 0.31 eV, or 44% of r²SCAN+rVV10's value."}, {"quantity": "energy of the constrained top, from the reactants apart", "eV": {"r²SCAN+rVV10": -0.71, "HSE06-D3(BJ)": -0.52, "optB88-vdW": -0.68, "rev-vdW-DF2": -0.54, "ωB97M-V": -0.46}, "agreement": "The slab's 5 methods with dispersion agree on the sign, and span 0.25 eV, or 35% of r²SCAN+rVV10's value."}, {"quantity": "reaction energy with all the products on the surface, from the reactants apart", "eV": {"r²SCAN+rVV10": -1.01, "HSE06-D3(BJ)": -1.01, "optB88-vdW": -1.08, "rev-vdW-DF2": -0.76, "ωB97M-V": -0.94}, "agreement": "The slab's 5 methods with dispersion agree on the sign, and span 0.32 eV, or 32% of r²SCAN+rVV10's value."}], "notes": ["HSE06-D3(BJ)'s values are less sure, since the program warned of the surface before the step, the surface after the step and the constrained top (dispersion reference change)."], "states": [{"state": "the constrained top", "lengths_Å": {"Hf106–O3": 1.93, "Cl107–Mo13": 2.38, "Hf106–Cl107": 3.54, "O3–Mo13": 1.83}, "bonded_neighbours_Å": {"O3": "Mo13 1.83, Hf106 1.93", "Mo13": "O23 1.68, O3 1.83, O8 1.85, O35 2.04, O103 2.37, Cl107 2.38", "Hf106": "O3 1.93, O14 2.29, Cl110 2.31, Cl109 2.32, Cl108 2.40", "Cl107": "Mo13 2.38"}, "bader_charges_e": {"O3": -1.07, "Mo13": 2.77, "Hf106": 2.52, "Cl107": -0.53}, "gap_eV": {"r²SCAN+rVV10": 2.03, "HSE06-D3(BJ)": 2.83}, "dipole_e_Å": -0.07}, {"state": "the surface after the step", "is": "a minimum", "energy_eV": -1.01, "lengths_Å": {"Hf106–O43": 2.12, "Cl107–Mo77": 2.58, "Hf106–Cl107": 4.73, "O43–Mo77": 1.76}, "bonded_neighbours_Å": {"O43": "Mo77 1.76, Hf106 2.12", "Mo77": "O62 1.73, O43 1.76, O24 1.77, O32 1.95, Cl107 2.58", "Hf106": "O43 2.12, O44 2.19, O71 2.31, Cl108 2.32, Cl109 2.37, Cl110 2.38", "Cl107": "Mo77 2.58, Mo13 2.81"}, "bader_charges_e": {"O43": -0.99, "Mo77": 2.76, "Hf106": 2.58, "Cl107": -0.64, "sum over the atoms from the gas": 0.09}, "gap_eV": {"r²SCAN+rVV10": 2.03, "HSE06-D3(BJ)": 2.82}, "band_edges_from_the_vacuum_eV": {"r²SCAN+rVV10": {"highest_filled": -8.4, "lowest_empty": -6.38}, "HSE06-D3(BJ)": {"highest_filled": -9.0, "lowest_empty": -6.18}}, "dipole_e_Å": -0.23, "other_bonds_since_the_reactants": "Mo13–Cl107, O44–Hf106 and O71–Hf106 formed, and Mo17–O20 and Mo21–O71 parted"}], "notes_on_the_results": {"doubts": ["Its top is no saddle, but a structure on the way that stands in for one, so it's rough.", "By the surface after the step, Mo17–O20 parted too. The energies include that."]}}], "rates": {"about": "Rates are by transition-state theory, from each named method's energies on r²SCAN+rVV10's structures, with a value for each temperature. The spread is the range of the methods' logarithms. rev-vdW-DF2 and optB88-vdW are close kin, so their agreement shows little. Gases are ideal, with their translation, rigid rotation, symmetry number and spin. Calculated vibrations are r²SCAN+rVV10's harmonic ones, of the whole molecule and of the surface's light atoms that it engages. A small imaginary one counts as real, and any under 50 cm⁻¹ is raised to that. Estimated vibrations come from a rule of ours, which turns a gas's rigid motions into soft vibrations and is fitted to calculated ones, so their prefactors are only typical ones. On 919 calculated states, most of them outside that fit, it misses the free energy's thermal part by 12% on average (about 13-fold in a rate at 280 °C), and by far more with bulky ligands, so it's shifted to match a like calculated state where there is one. Every site is taken to cover 0.2 nm², to match the calculated one, to ignore its neighbours and to trap each molecule that strikes it while it's empty. Desorption follows from that by detailed balance. “At once” marks a constant over kT/h, about 10¹³ s⁻¹, where this theory fails and no spread is given. A reaction's rate is how fast an unreacted site is converted for good, if that were its only reaction. A product can fall back until its by-product leaves, or until a further step uses it up, which is assumed to take a second. Only the time that a site spends unreacted is counted, so a rate can exceed that step's. The rate includes the wait for a molecule, so it can't exceed the collisions, and methods that all reach that limit may still differ on the barrier. Tunnelling, other conformers and a weakly bound molecule's free gliding are left out, so the spread isn't the whole error. These are single steps on an ideal face, and not rates of growth.", "celsius": [150, 250, 350, 450], "gas_pressure_Pa": 10, "log10_collisions_with_a_site_per_second": [4.2, 4.1, 4.1, 4.0], "the_whole_molecule": {"vibrations": "calculated", "entropy_of_adsorption_J_per_mol_K_at_250_C_and_1_bar": -182, "desorption": {"log10_prefactor_per_second_at_250_C": 17.4, "arrhenius_activation_energy_eV_at_250_C": {"r²SCAN+rVV10": 1.32, "rev-vdW-DF2": 0.93, "optB88-vdW": 1.22, "HSE06-D3(BJ)": 1.01, "ωB97M-V": 1.15}, "log10_rate_constant_per_second": {"r²SCAN+rVV10": [1.6, 4.7, 6.7, 8.1], "rev-vdW-DF2": [6.3, 8.4, 9.9, 10.9], "optB88-vdW": [2.9, 5.7, 7.6, 8.9], "HSE06-D3(BJ)": [5.3, 7.7, 9.2, 10.3], "ωB97M-V": [3.6, 6.3, 8.1, 9.3], "spread": [4.7, 3.7, 3.2, 2.8]}}, "log10_share_of_sites_taken_if_it_did_not_react": {"r²SCAN+rVV10": [0.0, -0.7, -2.6, -4.1], "rev-vdW-DF2": [-2.1, -4.3, -5.8, -6.8], "optB88-vdW": [0.0, -1.6, -3.5, -4.9], "HSE06-D3(BJ)": [-1.2, -3.6, -5.1, -6.3], "ωB97M-V": [-0.1, -2.2, -4.0, -5.3], "spread": [2.1, 3.6, 3.2, 2.7]}}, "reactions": [{"equation": "O–H* + HfCl₄ → O–HfCl₃* + HCl", "vibrations": "calculated", "over_its_transition_state_from_the_bound_molecule": {"log10_prefactor_per_second_at_250_C": 12.7, "arrhenius_activation_energy_eV_at_250_C": {"r²SCAN+rVV10": 0.64, "rev-vdW-DF2": 0.44, "optB88-vdW": 0.55, "HSE06-D3(BJ)": 0.49, "ωB97M-V": 0.71}, "log10_rate_constant_per_second": {"r²SCAN+rVV10": [5.1, 6.6, 7.6, 8.3], "rev-vdW-DF2": [7.5, 8.5, 9.2, 9.7], "optB88-vdW": [6.2, 7.4, 8.3, 8.9], "HSE06-D3(BJ)": [6.8, 8.0, 8.7, 9.3], "ωB97M-V": [4.3, 5.9, 7.0, 7.8], "spread": [3.2, 2.6, 2.2, 1.9]}}, "log10_reverse_rate_constant_per_second": {"r²SCAN+rVV10": [11.5, 11.7, 11.7, 11.8], "rev-vdW-DF2": [11.3, 11.5, 11.6, 11.7], "optB88-vdW": [11.1, 11.3, 11.4, 11.6], "HSE06-D3(BJ)": [11.2, 11.4, 11.5, 11.6], "ωB97M-V": [10.2, 10.6, 10.8, 11.0], "spread": [1.3, 1.1, 0.9, 0.8]}, "desorption_of_its_by_product": {"log10_prefactor_per_second_at_250_C": 15.6, "arrhenius_activation_energy_eV_at_250_C": {"r²SCAN+rVV10": 0.52, "rev-vdW-DF2": 0.42, "optB88-vdW": 0.51, "HSE06-D3(BJ)": 0.46, "ωB97M-V": 0.46}, "log10_rate_constant_per_second": {"r²SCAN+rVV10": [9.3, 10.5, 11.3, 11.9], "rev-vdW-DF2": [10.5, 11.5, 12.1, 12.6], "optB88-vdW": [9.4, 10.6, 11.4, 11.9], "HSE06-D3(BJ)": [10.0, 11.1, 11.8, 12.3], "ωB97M-V": [10.1, 11.1, 11.8, 12.3], "spread": [1.2, 1.0, 0.8, 0.7]}}, "log10_chance_that_a_colliding_molecule_reacts_before_it_leaves": {"r²SCAN+rVV10": [0.0, -0.1, -0.2, -0.4], "rev-vdW-DF2": [-0.2, -0.4, -0.9, -1.3], "optB88-vdW": [0.0, 0.0, -0.2, -0.4], "HSE06-D3(BJ)": [-0.2, -0.4, -0.8, -1.1], "ωB97M-V": [-0.2, -0.6, -1.1, -1.6], "spread": [0.2, 0.6, 0.9, 1.2]}, "log10_rate_per_site_per_second_if_it_were_the_only_reaction": {"r²SCAN+rVV10": [2.8, 4.0, 3.9, 3.7], "rev-vdW-DF2": [4.0, 3.7, 3.2, 2.8], "optB88-vdW": [4.0, 4.1, 3.9, 3.7], "HSE06-D3(BJ)": [4.0, 3.7, 3.3, 2.9], "ωB97M-V": [3.6, 3.5, 2.9, 2.5], "spread": [1.2, 0.6, 1.0, 1.2]}}, {"equation": "HfCl₄ → HfCl₃* + Cl*", "note": "A constrained structure stands in for its transition state, so its rate is rough. By r²SCAN+rVV10 at 150 °C its product mostly falls back, so its rate rests on the assumed further step, and would be higher if that is quicker.", "vibrations": "calculated and estimated", "over_its_transition_state_from_the_bound_molecule": {"log10_prefactor_per_second_at_250_C": 12.7, "log10_rate_constant_per_second": {"r²SCAN+rVV10": [4.8, 6.3, 7.3, 8.1], "rev-vdW-DF2": [7.5, 8.5, 9.2, 9.7], "optB88-vdW": [5.8, 7.1, 8.0, 8.7], "HSE06-D3(BJ)": [6.3, 7.5, 8.3, 9.0], "ωB97M-V": [3.8, 5.5, 6.7, 7.5], "spread": [3.7, 3.0, 2.5, 2.2]}}, "log10_rate_per_site_per_second_if_it_were_the_only_reaction": {"r²SCAN+rVV10": [-4.2, -4.1, -5.6, -6.7], "rev-vdW-DF2": [-4.6, -6.4, -7.6, -8.4], "optB88-vdW": [-2.1, -3.3, -5.0, -6.2], "HSE06-D3(BJ)": [-1.6, -4.0, -5.6, -6.7], "ωB97M-V": [-3.1, -4.6, -6.1, -7.2], "spread": [3.0, 3.1, 2.6, 2.2]}}]}, "notes_on_the_results": {"doubts": ["The face has rearranged under the bound molecule, in that 1 of its Mo–O and 1 of its O–H bonds parted. The binding includes that, and no barrier to it was searched for.", "D3's coefficients for Mo switch near these structures, by a step of about 0.18 eV for each such atom, so HSE06-D3(BJ)'s values are less sure."]}, "run_times": ["placing of the adsorbate's starts, by geometry alone: 3 s on 4 vCPUs (Intel Xeon).", "relaxations with a learned potential, and not DFT, 2 runs (110 atoms): 1 to 34 s each on one shared H100.", "anneals by molecular dynamics, and relaxations with a learned potential, and not DFT, 3 runs (108 to 110 atoms): 30 to 64 s each on one shared H100.", "search for poses with the learned potential PET-MAD-S 1.6.0 and D3 (110 atoms): 1,081 s on 16 vCPUs (AMD EPYC).", "r²SCAN+rVV10 relaxation, with the learned potential PET-MAD choosing the steps, 15 runs (105 to 110 atoms): 68 to 482 s each on 16 vCPUs (AMD EPYC, Intel Xeon).", "r²SCAN+rVV10 single point, with a search for lower electronic states, 13 runs (105 to 110 atoms): 168 to 324 s each on 16 vCPUs (AMD EPYC).", "r²SCAN+rVV10 relaxation of a molecule in the DFT code, with the learned potential PET-MAD choosing the steps, 2 runs (2 to 5 atoms): 18 to 19 s each on 8 vCPUs (AMD EPYC, Intel Xeon).", "r²SCAN+rVV10 single point of a molecule in the DFT code, with a search for lower electronic states, 2 runs (2 to 5 atoms): 26 to 35 s each on 8 vCPUs (AMD EPYC, Intel Xeon).", "search for the step's paths with the learned potential PET-MAD and D3(BJ), 2 runs (110 atoms): 3,066 to 9,169 s each on 16 vCPUs (AMD EPYC, Intel Xeon).", "first guesses at the step's saddles with the learned potential PET-MAD and D3(BJ), 2 runs (110 atoms): 525 to 692 s each on 16 vCPUs (AMD EPYC).", "searches for saddles and their ends with a learned potential, and not DFT, 6 runs (110 atoms): 18 to 355 s each on one shared H100.", "turning groups about their bonds, with no energies, 2 runs: 2 s each on 4 vCPUs (AMD EPYC).", "checks of the proposed structures with the learned potential PET-MAD and D3(BJ), 2 runs (110 atoms): 683 to 2,858 s each on 8 vCPUs (AMD EPYC).", "r²SCAN+rVV10 search for saddles and their ends in the DFT code, with the learned potential PET-MAD choosing the steps, 2 runs (110 atoms): 6,055 to 9,733 s each on 16 vCPUs (AMD EPYC).", "search for the lowest product with the learned potential PET-MAD and D3(BJ) (110 atoms): 621 s on 16 vCPUs (AMD EPYC).", "r²SCAN+rVV10 search near a path's top in the DFT code, with the learned potential PET-MAD choosing the steps (110 atoms): 446 s on 16 vCPUs (AMD EPYC).", "rev-vdW-DF2 single point, with a search for lower electronic states, 5 runs (105 to 110 atoms): 57 to 100 s each on 16 vCPUs (AMD EPYC).", "optB88-vdW single point, with a search for lower electronic states, 5 runs (105 to 110 atoms): 42 to 107 s each on 16 vCPUs (AMD EPYC, Intel Xeon).", "HSE06-D3(BJ) single point, with a search for lower electronic states, 4 runs (105 to 110 atoms): 20 to 31 s each on one H200.", "ωB97M-V single point, with a search for lower electronic states, 4 runs (105 to 110 atoms): 50 to 53 s each on one H200.", "rev-vdW-DF2 single point of a molecule in the DFT code, with a search for lower electronic states, 2 runs (2 to 5 atoms): 22 to 25 s each on 8 vCPUs (AMD EPYC, Intel Xeon).", "optB88-vdW single point of a molecule in the DFT code, with a search for lower electronic states, 2 runs (2 to 5 atoms): 11 to 25 s each on 8 vCPUs (AMD EPYC).", "HSE06-D3(BJ) single point of a molecule in the DFT code, with a search for lower electronic states, 2 runs (2 to 5 atoms): 10 to 31 s each on 8 vCPUs (AMD EPYC).", "ωB97M-V single point of a molecule in the DFT code, with a search for lower electronic states, 2 runs (2 to 5 atoms): 31 to 54 s each on 8 vCPUs (AMD EPYC).", "rev-vdW-DF2 single points on 4 structures in the DFT code, with a search for lower electronic states (110 atoms): 368 s on 16 vCPUs (AMD EPYC).", "optB88-vdW single points on 4 structures in the DFT code, with a search for lower electronic states (110 atoms): 294 s on 16 vCPUs (Intel Xeon).", "HSE06-D3(BJ) single points on 4 structures in the DFT code, with a search for lower electronic states (110 atoms): 80 s on one H200.", "ωB97M-V single points on 4 structures in the DFT code, with a search for lower electronic states (110 atoms): 204 s on one H200.", "r²SCAN+rVV10 force constants by finite differences in the DFT code, 10 runs (105 to 110 atoms): 241 to 943 s each on 16 vCPUs (AMD EPYC, Intel Xeon).", "r²SCAN+rVV10 force constants by finite differences in the DFT code, 2 runs (2 to 5 atoms): 57 to 127 s each on 8 vCPUs (AMD EPYC, Intel Xeon).", "HSE06-D3(BJ) single point, with a search for lower electronic states (110 atoms): 477 s on 16 vCPUs (AMD EPYC).", "ωB97M-V single point, with a search for lower electronic states (110 atoms): 1,632 s on 16 vCPUs (AMD EPYC)."]}